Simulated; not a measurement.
{"property": "how strain changes a point defect's energies", "host": "rock-salt TiN", "formula": "TiN", "defect": "Co on a site of Ti", "symbol": "Co_Ti", "method": "Plane-wave PAW DFT in our DFT code, in a supercell of 128 sites with 6×6×6 k-points, Methfessel–Paxton smearing of 0.2 eV and the defect's own symmetry, at 0 K and without vibrations, dispersion or spin–orbit coupling. It started on that site and was rattled and relaxed, and no other site was searched. PBEsol relaxed the atoms to 0.005 eV/Å without strain, and to 0.01 at each strain of the series. r²SCAN and RPBE each moved the atoms again, without strain. Each method has its own lattice and elastic constants, and its cutoff's middle is 510 eV in PBEsol, 570 eV in r²SCAN and 510 eV in RPBE. Each relaxed cell was searched for lower electronic states of that symmetry. A strained one starts from the unstrained structure and magnetic order, so another form may come lower under strain. Dipoles come from the stress less the perfect supercell's, averaged over the defect's own symmetry.", "known_error": "On about 4×4×4 k-points the main method (PBEsol, or RPBE in Fe, Co and Ni) missed 63 measured volumes of solutes and vacancies in elemental metals by just over 25% of their mean size on average, with every clear sign right, which narrowly fails a mark that was set beforehand. It was worst in iron and for both vacancies that were checked, whose contractions came out about twice the measured ones. No compound was checked. The series' departures from straight lines depend on the k-mesh, and are unsure.", "definitions": "Strain and stress are positive in tension. The conventional cell's a lies along x and its b in the plane of x and y, and tensors are listed as xx, yy, zz, yz, xz and xy. The elastic dipole is minus the formation energy's slope in the strain, with the atoms' chemical potentials fixed. The relaxation volume is that energy's slope in the pressure, where 1 Å³ is 6.24 meV/GPa. It's the crystal's change of volume at a fixed number of sites. An atom's listed neighbours are only its nearest, and may leave out bonds that are over about a tenth longer. Under biaxial strain the crystal is a film on the named plane with a free face, and under uniaxial stress a bar along the named direction with free sides, both by linear elasticity.", "notes": [], "host_crystal": {"space_group": "Fm-3m", "a_b_c_Å": {"PBEsol": [4.204, 4.204, 4.204], "r²SCAN": [4.232, 4.232, 4.232], "RPBE": [4.274, 4.274, 4.274]}, "volume_per_atom_Å3": {"PBEsol": 9.29, "r²SCAN": 9.47, "RPBE": 9.76}, "bulk_modulus_GPa": {"PBEsol": 301, "r²SCAN": 296, "RPBE": 262}, "elastic_constants_in_PBEsol_GPa": {"C11": 644, "C12": 129, "C44": 173}}, "structure_in_PBEsol": {"point_group_within_0.04_Å": "m-3m", "in_words": "One Co has 6 N at 2.13 Å, and lies on a site of Ti, which in the perfect crystal has 6 neighbours at a mean 2.10 Å. The largest moments, in μB, are 1.86 on Co.", "nearest_atoms_Å": ["Co 0.00 0.00 0.00", "N 2.13 0.00 0.00", "N 0.00 0.00 -2.13", "N 0.00 0.00 2.13", "N 0.00 -2.13 0.00", "N 0.00 2.13 0.00", "N -2.13 0.00 0.00"]}, "change_in_the_cell's_moment_μB": {"PBEsol": 2.4, "r²SCAN": 2.5, "RPBE": 2.4}, "guest's_moment_μB": {"PBEsol": 1.9, "r²SCAN": 2.0, "RPBE": 1.9}, "Bader_charges_and_volumes_in_PBEsol": "Co +0.89 e and 8.9 Å³; the perfect host's N -1.73 e and 10.8 Å³; the perfect host's Ti +1.73 e and 7.8 Å³", "elastic_dipole_eV": {"PBEsol": [-1.9, -1.9, -1.9, 0.0, 0.0, 0.0], "r²SCAN": [-1.3, -1.3, -1.3, 0.0, 0.0, 0.0], "RPBE": [-1.1, -1.1, -1.1, 0.0, 0.0, 0.0]}, "relaxation_volume_Å3": {"PBEsol": -1.0, "r²SCAN": -0.7, "RPBE": -0.7}, "slopes_of_the_formation_energy": {"meV_per_%_of_biaxial_strain": {"(0 0 1)": {"PBEsol": 30, "r²SCAN": 20, "RPBE": 17}}, "meV_per_%_of_strain_under_uniaxial_stress": {"[1 0 0]": {"PBEsol": 13, "r²SCAN": 8, "RPBE": 7}}}, "agreement_of_the_methods": "Each of the defect's volumes and slopes has 3 methods. Of the 3 that aren't close to zero, they agree on every sign, and their range is a median 45% of the largest size. A repeat with PBEsol in VASP gave no value of the relaxation volume of the defect. Its run didn't finish.", "series_in_PBEsol": {"hydrostatic_pressure": {"volume_change_%": [-1.5, 0.0, 1.5], "pressure_GPa": [4.67, 0.0, -4.36], "defect": {"change_in_formation_energy_meV": [-30, 0, 27], "mean_distance_from_Co_to_its_6_nearest_N_Å": [2.12, 2.132, 2.144]}}, "biaxial_strain_on_(0 0 1)": {"strain_%": [-2.0, -1.0, 0.0, 1.0, 2.0], "stress_GPa": [-16.43, -7.69, 0.0, 6.76, 12.67], "volume_change_per_unit_strain": 1.6, "defect": {"change_in_formation_energy_meV": [-84, -35, 0, 26, 40], "mean_distance_from_Co_to_its_6_nearest_N_Å": [2.105, 2.119, 2.132, 2.145, 2.159]}}, "uniaxial_stress_along_[1 0 0]": {"strain_%": [-1.0, 0.0, 1.0], "stress_GPa": [-6.35, 0.0, 5.67], "volume_change_per_unit_strain": 0.67, "defect": {"change_in_formation_energy_meV": [-15, 0, 10], "mean_distance_from_Co_to_its_6_nearest_N_Å": [2.126, 2.132, 2.138]}}}, "run_times": ["PBEsol relaxation, in our DFT code (128 atoms): 106 s on 32 vCPUs (Intel Xeon).", "PBEsol relaxation and search for lower states of the perfect supercell, in our DFT code (128 atoms): 64 s on 32 vCPUs (AMD EPYC).", "PBEsol relaxation and search for lower states, in our DFT code (128 atoms): 161 s on 32 vCPUs (Intel Xeon).", "PBEsol relaxations and searches for lower states under strain of the perfect supercell, in our DFT code, 3 runs (128 atoms): 137 to 483 s each on 32 vCPUs (AMD EPYC).", "PBEsol relaxations and searches for lower states under strain, in our DFT code, 3 runs (128 atoms): 269 to 778 s each on 32 vCPUs (AMD EPYC).", "r²SCAN relaxation and search for lower states of the perfect supercell, in our DFT code (128 atoms): 95 s on 32 vCPUs (AMD EPYC).", "r²SCAN relaxation and search for lower states, in our DFT code (128 atoms): 257 s on 32 vCPUs (AMD EPYC).", "RPBE relaxation and search for lower states of the perfect supercell, in our DFT code (128 atoms): 60 s on 32 vCPUs (AMD EPYC).", "RPBE relaxation and search for lower states, in our DFT code (128 atoms): 228 s on 32 vCPUs (Intel Xeon)."]}